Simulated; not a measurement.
{"formula": "GdInF6", "space_group": "Fm-3m", "property": "magnetic ordering temperature, exchange couplings and magnons", "method": {"name": "r²SCAN fit to collinear orders' energies, with a classical Monte Carlo", "program": "The DFT code and UppASD 6.0.2", "known_error": "Our tests had too few crystals with such spins to give its error."}, "notes": ["These values belong to the calculated collinear order, which may well not be the real one, and another order would have others.", "The couplings are from the energies of collinear orders, with the relaxed crystal held. 10 runs were made, in cells of up to 32 atoms. The k-meshes have 16 to 36 points.", "The remaining notes are on the crystal's structure and ground state.", "The gap of a halide in r²SCAN is typically 25 to 35% too narrow, by our tests.", "r²SCAN can choose the wrong magnetic order, or give one to a crystal that really has none."], "caution": "The crystal's structure or ground state is in some doubt; see the notes after the results.", "values": {"curie_temperature_K": null}, "structure": {"cell": {"a": 8.583}, "sites": [["Gd", "4a", 0, 0, 0], ["In", "4b", 0.5, 0.5, 0.5], ["F", "24e", 0.2584, 0, 0]], "relaxed_in": "r²SCAN", "starting_structure": "a calculated one from the Alexandria database"}, "ground_state": {"method": "r²SCAN", "program": "dft", "energy_above_hull_meV_per_atom": 71, "magnetic_order": "ferromagnetic", "kind_of_order_is_decided_in_this_method": false}, "notes_on_the_results": {"notes": ["They are fitted to E = −Σ J e·e over pairs of unit vectors, so a positive J favours parallel spins. There are 2 couplings, out to 8.6 Å, which take in those of longer bonds. Of the couplings, 1 is too small to tell from none, and taken as none. The fit misses the energies by 0.00 meV per spin, where those energies span 0.02 meV per spin. The spins are Gd 7.0 μB, by the orders' net moments.", "No coupling reaches 0.01 meV, so its spins are as good as free, and there are no values.", "The remaining notes are on the crystal's structure and ground state.", "The magnetic order is undecided, since the lowest states are too close to rank with confidence.", "The gap depends on the order: in r²SCAN and on the same k-points, another state, with opposed spins and no net moment, has a gap that is 0.06 eV wider."]}, "run_times": {"this_property": ["r²SCAN single point, 8 runs (spin-polarised): from 15 s (16 atoms, 32 k-points) to 59 s (32 atoms, 16 k-points) on 4 vCPUs (Intel Xeon), summing to 4.2 min.", "r²SCAN single point, 2 runs (32 atoms, 16 k-points, spin-polarised): 16 to 20 s each on 16 vCPUs (Intel Xeon).", "Together these used 26 vCPU-minutes."]}}